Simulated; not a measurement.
{"formula": "ThRhSn", "space_group": "P-62m", "property": "phonon-limited electrical resistivity", "method": {"name": "Harmonic phonons and their coupling to the electrons by linear response in PBEsol, with spin–orbit coupling, and then the Boltzmann equation, whose result our own script scales to the converged plasma energy", "program": "dft", "known_error": "In our tests on 16 heavy metals it gave 0.6 to 1.3 times the measured resistivities, and typically 0.85 times."}, "notes": ["The mesh of phonons stands for a supercell 12 Å wide. The electrons' smearing of 0.4 eV, with which the phonons were calculated, can hide a weak charge-density wave. For the sums over the Fermi surface, the phonons and their coupling were interpolated onto a much denser mesh.", "The resistivity that is given without an axis is the inverse of the conductivity's mean over directions, the mean free path is a mean too, and the plasma energy a root mean square.", "In our tests on 19 superconductors, which were without spin–orbit coupling, λ in PBEsol missed the value inferred from experiment by a factor of 1.4 on average.", "It's in PBEsol since we don't run r²SCAN's linear response with spin–orbit coupling."], "caution": "Some of these results are doubtful; see the notes after them.", "structure": {"cell": {"a": 7.548, "c": 4.117}, "sites": [["Th", "3f", 0.4134, 0, 0], ["Rh", "1a", 0, 0, 0], ["Rh", "2d", "1/3", "2/3", 0.5], ["Sn", "3g", 0.7507, 0, 0.5]], "relaxed_in": "r²SCAN", "starting_structure": "a calculated one from the Materials Project"}, "values": {"resistivity_300K_microohm_cm": 46, "resistivity_by_axis_300K_microohm_cm": {"a": 69, "c": 27}, "resistivity_rise_300K_percent_per_K": 0.34, "resistivity_77K_microohm_cm": 9.4, "resistivity_of_8nm_wire_along_best_of_three_axes_300K_microohm_cm": 47, "current_weighted_mean_free_path_300K_nm": 12, "drude_lifetime_300K_fs": 25, "electronic_thermal_conductivity_by_wiedemann_franz_300K_W_per_m_K": 16, "plasma_energy_eV": 2.1, "plasma_energy_by_axis_eV": {"a": 1.6, "c": 2.8}, "root_mean_square_fermi_speed_1e6_m_per_s": 0.39, "states_of_both_spins_at_fermi_level_per_eV_per_atom": 0.23, "electron_phonon_coupling_lambda": 0.16, "transport_electron_phonon_coupling": 0.17, "phonon_energy_below_which_half_of_the_transport_coupling_lies_meV": 10, "phonon_energy_below_which_half_of_the_resistivity_at_77K_lies_meV": 9.7}, "ground_state": {"method": "r²SCAN", "program": "dft", "energy_above_hull_meV_per_atom": 0, "magnetic_order": "none"}, "notes_on_the_results": {"notes": ["The values aren't for the structure given, but for the one to which it relaxes again in PBEsol without spin–orbit coupling, where its volume is 2.9% smaller.", "In μΩ cm, the resistivity is 1207 times the transport coupling, λ_tr, over the square of the plasma energy in eV, times 0.98 for how fully 300 K excites the phonons, and times 0.98 for the rest: the current favours the states that scatter least, and the bands change within kT of the Fermi level. The rise with temperature and the value at 77 K are by Ziman's formula, which at 77 K lay 10 to 80% above the full Boltzmann equation in our tests.", "The wire is a square one along c, the best of three directions at right angles, whose walls scatter every electron diffusely. Wires in other directions may differ: in our two tests on cubic metals, they gave up to 7% more in NiAl, and about twice as much in ReO₃.", "The mean free path isn't scaled to the converged plasma energy, and its convergence with the mesh for the Fermi surface wasn't checked. With an eighth of the points on the mesh for the Fermi surface, the resistivity comes out 2% lower, and changes by up to 3% along single directions, and the wire's differs by 2%. The full mesh's density of states is within 3% of the converged one. The phonons' own mesh wasn't refined. At q = (0, 0, 0.5) and q = (0.5, 0, 0.5) in the reciprocal axes of the cell that is given, where a distortion would double the primitive cell, the phonons are merely interpolated, so an instability there could be missed."]}, "run_times": {"this_property": ["PBEsol single point, 2 runs (9 atoms): 7 s (54 k-points) and 34 s (588 k-points) on 4 vCPUs (Intel Xeon).", "PBEsol relaxation (9 atoms, 225 k-points, 5 steps): 32 s on 4 vCPUs (Intel Xeon).", "PBEsol+SOC DFPT electron–phonon coupling with its ground state, Boltzmann resistivity and Eliashberg equations (9 atoms, 324 k-points, 12-point q-mesh, 6,144-point fine k- and q-mesh): 40 min on 60 vCPUs (Intel Xeon).", "Together these used 40 vCPU-hours."]}}